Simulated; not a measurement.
{"material": "amorphous Si₀.₆Hf₀.₄O₂ on monolayer WS₂", "family": "amorphous insulators on monolayer channels", "design": {"channel": "WS2", "host": "Si", "guest": "Hf", "share": 0.4, "nitrogen": 0}, "what": "one periodic stack of amorphous Si₀.₆Hf₀.₄O₂ and monolayer WS₂, with two interfaces", "formula": "Hf16W12H8O84S24Si24", "method": "A stack is periodic, with one perfect trigonal prismatic sheet of 12 formula units between the two faces of a film of the insulator. The film was melted and quenched alone by the learned potential PET-MAD, with every mass set to 25 u, and four hydrogens on each face, which extra anions balance (two H₂O in an oxide). Restraints kept it within 21 Å, the anions apart, and each hydrogen on an anion near its face. That potential, with D3's dispersion, laid the sheet on the film and set the stack's height. Then r²SCAN+rVV10 relaxed its atoms for up to about eight steps at Γ, and r²SCAN at one other k-point lined up the sheet and the film's middle by the potentials at their atoms. The insulator's edges are medians over 6 cells of the glass alone, which PET-MAD quenched and r²SCAN relaxed. They are from PBE0 with 1/ε∞ of exact exchange, in one snapshot of PET-MAD's zero-point and 300 K vibrations. The sheet is cut from the 2H crystal, as r²SCAN+rVV10 relaxes that. Its edges are the free sheet's in HSE06, each moved as spin–orbit coupling moves r²SCAN's. The code is our DFT code, but for the crystal, the spin–orbit shifts and the glass's ε∞, which are VASP's.", "check_against_measurements": {"summary": "This method failed its check, against 20 barriers for holes by photoemission on MoS₂ and WS₂ of one or more layers. A change of insulator was 1.31 eV off (root mean square), where 0.5 was allowed and predicting no change gives 1.28. The values were 1.0 eV off, and the worst, one each of TiO₂ and ZnO, 2.5 eV. Three changes of channel on silica were 0.95 eV off, against 0.57. Six conduction edges by internal photoemission were from 0.4 eV too low to 1.4 eV too high. These figures are from before hydrogen was tethered to the anions in the melt. The channel's gap, which the barrier for electrons subtracts, is unchecked, as are the density, the permittivity and the bonds.", "properties": {}}, "caveats": ["The barriers rest on the dipoles of the film's faces, which the potential and the assumed amount of hydrogen set, and the standard errors leave that out. The potential feels no long-range field, and nothing keeps a film unpolarised. So a stack's barriers are for the film's middle, between faces whose own can differ by 2 eV. An insulator that is grown on a sheet may meet it quite differently, and its screening of the sheet's gap isn't included.", "A stack has a gap if r²SCAN gives it over 0.3 eV at its one k-point. The others are averaged in, and the mean is unsound if they are the majority.", "By our own rule, a cell is partly crystallised if its cations' strongest Bragg peak is over half a perfect crystal's. Glassy ones have 0.15 to 0.4 of it, and some lie between.", "The hybrid's gaps of these glasses can miss those of real films by about 2 eV either way. Silica's is 9.9 eV against a measured 8.9 (Afanas'ev and Stesmans, 2000).", "The quick quench leaves defects in some films, such as molecules of water, or silicon with under four anions."], "against_photoemission": "This very pair wasn't compared. In the check's SiO₂ on monolayer WS₂, the barrier for holes is 0.97 eV above one group's measured value. In the check's SiO₂ on multilayer WS₂, the insulator's conduction edge over the channel's valence edge is 0.59 eV above one group's measured value, and the barrier for holes is 0.85 eV above one group's measured value. This design may miss by another amount.", "this_stack": {"electron_barrier_ev": 1.742, "hole_barrier_ev": 4.149, "r2scan_gap_at_one_k_point_ev": 2.482}, "mean_of_all_stacks": {"electron_barrier_ev": 1.982, "hole_barrier_ev": 3.908, "percent_with_a_gap": 100.0}, "partly_crystallised": false, "strongest_bragg_peak_of_the_cations": 0.224, "closest_pair_across_without_hydrogen": {"atoms": "S–O", "angstrom": 3.02}, "hydrogens_on_no_anion": 0, "oxygens_with_two_or_more_hydrogens": 0, "silicons_with_under_four_anions": 0, "quench_ps": 13.8, "structure_from_learned_potential": {"lattice_angstrom": [[10.97, 0.0, 0.0], [-5.485, 9.5, 0.0], [0.0, 0.0, 26.108]], "sites_fractional": [["W", 0.1776, 0.655, 0.0657], ["S", 0.8439, 0.3212, 0.0054], ["S", 0.8433, 0.3204, 0.1248], ["W", 0.3444, 0.9882, 0.0659], ["S", 0.0108, 0.6557, 0.0062], ["S", 0.0106, 0.6531, 0.1261], ["W", 0.1773, 0.1546, 0.0658], ["S", 0.8477, 0.8225, 0.0084], ["S", 0.8436, 0.8214, 0.1268], ["W", 0.3444, 0.4886, 0.0654], ["S", 0.0101, 0.1536, 0.0061], ["S", 0.0108, 0.156, 0.1259], ["W", 0.5103, 0.8208, 0.0652], ["S", 0.1778, 0.4884, 0.0056], ["S", 0.1778, 0.4882, 0.1253], ["W", 0.5108, 0.3208, 0.0653], ["S", 0.1769, 0.9876, 0.0064], ["S", 0.1792, 0.99, 0.1263], ["W", 0.6778, 0.6551, 0.0662], ["S", 0.3437, 0.3214, 0.0055], ["S", 0.3446, 0.3219, 0.1246], ["W", 0.8443, 0.9882, 0.0665], ["S", 0.5123, 0.6549, 0.0056], ["S", 0.5103, 0.6547, 0.1255], ["W", 0.677, 0.1539, 0.0651], ["S", 0.344, 0.8217, 0.0055], ["S", 0.3445, 0.8214, 0.1254], ["W", 0.8447, 0.4879, 0.0656], ["S", 0.5105, 0.1542, 0.0054], ["S", 0.5121, 0.1556, 0.1253], ["W", 0.0124, 0.8217, 0.0673], ["S", 0.6781, 0.489, 0.0062], ["S", 0.6778, 0.4877, 0.125], ["W", 0.0108, 0.3214, 0.0654], ["S", 0.6784, 0.9872, 0.0057], ["S", 0.6756, 0.9874, 0.125], ["Si", 0.0, 0.0313, 0.3455], ["O", 0.5483, 0.0203, 0.8877], ["O", 0.5404, 0.8577, 0.7307], ["O", 0.9956, 0.8797, 0.3435], ["O", 0.1527, 0.1664, 0.3412], ["O", 0.8143, 0.6482, 0.5929], ["O", 0.1281, 0.9338, 0.2538], ["O", 0.9612, 0.3029, 0.681], ["O", 0.6298, 0.9466, 0.314], ["O", 0.7493, 0.4299, 0.5477], ["O", 0.5855, 0.5053, 0.6888], ["O", 0.6122, 0.6451, 0.7695], ["O", 0.4764, 0.8194, 0.5397], ["O", 0.0297, 0.5417, 0.3883], ["O", 0.8898, 0.6938, 0.2663], ["Si", 0.5528, 0.4788, 0.7501], ["O", 0.8579, 0.4572, 0.2302], ["O", 0.7297, 0.0097, 0.5735], ["Hf", 0.7982, 0.4447, 0.8165], ["O", 0.3548, 0.2146, 0.5552], ["Si", 0.852, 0.9508, 0.8781], ["O", 0.3076, 0.6813, 0.3487], ["Si", 0.8616, 0.1415, 0.5472], ["O", 0.6208, 0.777, 0.6198], ["Hf", 0.3418, 0.2316, 0.3713], ["Si", 0.4251, 0.3783, 0.5381], ["Hf", 0.2466, 0.922, 0.7725], ["O", 0.0637, 0.8447, 0.7406], ["O", 0.4118, 0.6104, 0.6965], ["Si", 0.4961, 0.4713, 0.275], ["Si", 0.0319, 0.8112, 0.2945], ["Si", 0.1375, 0.1101, 0.8314], ["O", 0.1022, 0.7666, 0.8359], ["O", 0.0859, 0.2959, 0.4526], ["O", 0.8329, 0.2654, 0.5256], ["Hf", 0.6263, 0.7449, 0.6922], ["O", 0.6864, 0.0499, 0.8023], ["O", 0.8963, 0.0217, 0.2997], ["Hf", 0.3599, 0.6896, 0.7679], ["Hf", 0.69, 0.6585, 0.8526], ["O", 0.993, 0.2241, 0.5874], ["Si", 0.7859, 0.5249, 0.2667], ["O", 0.3689, 0.4349, 0.2349], ["O", 0.8508, 0.6696, 0.8075], ["O", 0.762, 0.803, 0.9098], ["O", 0.2912, 0.576, 0.456], ["Si", 0.6832, 0.0093, 0.7436], ["O", 0.7851, 0.9489, 0.7237], ["O", 0.8853, 0.3853, 0.7642], ["Hf", 0.9024, 0.8637, 0.7607], ["O", 0.5524, 0.2436, 0.6161], ["O", 0.1842, 0.7789, 0.4138], ["O", 0.03, 0.9487, 0.571], ["O", 0.3002, 0.4018, 0.5183], ["O", 0.4911, 0.5012, 0.8614], ["O", 0.7658, 0.0971, 0.2319], ["Hf", 0.3433, 0.989, 0.4416], ["O", 0.7951, 0.5362, 0.4569], ["Hf", 0.9616, 0.812, 0.6288], ["O", 0.1075, 0.0657, 0.4747], ["Hf", 0.6368, 0.303, 0.4739], ["Si", 0.349, 0.4232, 0.8262], ["Si", 0.8977, 0.4271, 0.5458], ["O", 0.0239, 0.0206, 0.8787], ["Si", 0.6186, 0.8416, 0.5648], ["O", 0.4616, 0.9042, 0.4339], ["O", 0.9234, 0.7808, 0.4926], ["O", 0.839, 0.2204, 0.3212], ["O", 0.3913, 0.3889, 0.7691], ["O", 0.1187, 0.7873, 0.6386], ["Si", 0.7792, 0.0694, 0.2928], ["O", 0.7882, 0.8701, 0.8229], ["O", 0.9673, 0.4462, 0.6008], ["Hf", 0.0088, 0.6667, 0.4583], ["O", 0.3338, 0.755, 0.6365], ["O", 0.8126, 0.0728, 0.8887], ["O", 0.4581, 0.3451, 0.315], ["Si", 0.4456, 0.1383, 0.5735], ["Si", 0.0636, 0.9308, 0.5123], ["O", 0.7071, 0.1458, 0.7118], ["Si", 0.0057, 0.125, 0.4535], ["O", 0.5176, 0.13, 0.5197], ["O", 0.2866, 0.0276, 0.3766], ["Hf", 0.7225, 0.6108, 0.5197], ["O", 0.7584, 0.5283, 0.886], ["O", 0.1988, 0.4673, 0.6337], ["O", 0.6333, 0.4074, 0.7781], ["O", 0.4663, 0.2081, 0.4313], ["O", 0.2001, 0.6226, 0.7195], ["Si", 0.1686, 0.6849, 0.3632], ["O", 0.783, 0.404, 0.6765], ["O", 0.18, 0.8855, 0.4971], ["Si", 0.2786, 0.6094, 0.668], ["Hf", 0.85, 0.3695, 0.3634], ["O", 0.0385, 0.0636, 0.781], ["O", 0.2559, 0.0649, 0.8213], ["O", 0.3531, 0.8391, 0.8041], ["Hf", 0.6673, 0.4439, 0.6301], ["O", 0.8866, 0.0718, 0.4972], ["O", 0.5811, 0.7389, 0.4091], ["O", 0.3499, 0.9869, 0.599], ["O", 0.6358, 0.4939, 0.2444], ["O", 0.3315, 0.9505, 0.7016], ["O", 0.5391, 0.4879, 0.5793], ["O", 0.7688, 0.4612, 0.3241], ["O", 0.8304, 0.7723, 0.6879], ["O", 0.9352, 0.0469, 0.4005], ["O", 0.7534, 0.2764, 0.8595], ["O", 0.7458, 0.2709, 0.4223], ["O", 0.3018, 0.5395, 0.818], ["Hf", 0.4724, 0.7513, 0.4674], ["O", 0.0172, 0.5459, 0.5099], ["Si", 0.2893, 0.8753, 0.6461], ["O", 0.5445, 0.4295, 0.4913], ["Si", 0.254, 0.4139, 0.459], ["O", 0.5296, 0.6177, 0.3016], ["Si", 0.7011, 0.11, 0.8601], ["Hf", 0.5136, 0.7554, 0.3428], ["O", 0.3331, 0.3725, 0.4172], ["O", 0.1136, 0.7312, 0.314], ["O", 0.2197, 0.2761, 0.8472], ["O", 0.6558, 0.7548, 0.5194], ["Si", 0.0331, 0.3563, 0.6261], ["Si", 0.8328, 0.3114, 0.7089], ["H", 0.0921, 0.928, 0.2198], ["H", 0.3329, 0.3482, 0.2162], ["H", 0.8466, 0.1168, 0.2115], ["H", 0.8141, 0.3562, 0.2286], ["H", 0.4739, 0.9572, 0.8647], ["H", 0.7084, 0.4673, 0.9145], ["H", 0.1306, 0.8029, 0.8701], ["H", 0.0, 0.7367, 0.8308]]}, "structure_after_r2scan": {"lattice_angstrom": [[10.97, 0.0, 0.0], [-5.485, 9.5, 0.0], [0.0, 0.0, 26.108]], "sites_fractional": [["W", 0.2069, 0.6125, 0.063], ["S", 0.8729, 0.2793, 0.003], ["S", 0.8746, 0.2807, 0.1231], ["W", 0.3741, 0.9461, 0.0633], ["S", 0.0403, 0.6129, 0.0028], ["S", 0.0405, 0.6124, 0.1233], ["W", 0.2067, 0.1127, 0.063], ["S", 0.8747, 0.7794, 0.0034], ["S", 0.8735, 0.7791, 0.1236], ["W", 0.3736, 0.4459, 0.0631], ["S", 0.0396, 0.1123, 0.0029], ["S", 0.0401, 0.1129, 0.1232], ["W", 0.5401, 0.7791, 0.0633], ["S", 0.2072, 0.446, 0.0027], ["S", 0.2069, 0.4458, 0.1231], ["W", 0.5394, 0.2789, 0.0632], ["S", 0.207, 0.9457, 0.0031], ["S", 0.2069, 0.9461, 0.1232], ["W", 0.707, 0.6132, 0.0632], ["S", 0.3732, 0.2791, 0.0028], ["S", 0.3731, 0.279, 0.1232], ["W", 0.8735, 0.9456, 0.0632], ["S", 0.5404, 0.613, 0.003], ["S", 0.5401, 0.6124, 0.1234], ["W", 0.7067, 0.1133, 0.0636], ["S", 0.374, 0.7797, 0.003], ["S", 0.3732, 0.7788, 0.1233], ["W", 0.874, 0.4465, 0.063], ["S", 0.5403, 0.1129, 0.0034], ["S", 0.5399, 0.113, 0.1237], ["W", 0.0401, 0.7788, 0.0634], ["S", 0.7065, 0.446, 0.0031], ["S", 0.7066, 0.4458, 0.1229], ["W", 0.0403, 0.2795, 0.0628], ["S", 0.7064, 0.947, 0.0038], ["S", 0.707, 0.9457, 0.1234], ["Si", 0.0048, 0.0488, 0.3436], ["O", 0.5459, 0.0539, 0.8859], ["O", 0.521, 0.8676, 0.7349], ["O", 0.9937, 0.8946, 0.3396], ["O", 0.1571, 0.1846, 0.3363], ["O", 0.8044, 0.6667, 0.5996], ["O", 0.1375, 0.947, 0.2547], ["O", 0.9276, 0.2914, 0.678], ["O", 0.628, 0.9519, 0.3131], ["O", 0.7428, 0.451, 0.5515], ["O", 0.5794, 0.5229, 0.6916], ["O", 0.5845, 0.6591, 0.7721], ["O", 0.4643, 0.8386, 0.5379], ["O", 0.0326, 0.557, 0.3923], ["O", 0.9032, 0.6994, 0.2638], ["Si", 0.5554, 0.4996, 0.7529], ["O", 0.8551, 0.451, 0.2334], ["O", 0.7184, 0.0246, 0.5735], ["Hf", 0.8298, 0.479, 0.8172], ["O", 0.3463, 0.2281, 0.5578], ["Si", 0.8392, 0.969, 0.8748], ["O", 0.3112, 0.6988, 0.354], ["Si", 0.8471, 0.1563, 0.5455], ["O", 0.5951, 0.7903, 0.6202], ["Hf", 0.3379, 0.2474, 0.374], ["Si", 0.4157, 0.3923, 0.5407], ["Hf", 0.1971, 0.8724, 0.7638], ["O", 0.0435, 0.8785, 0.719], ["O", 0.394, 0.6135, 0.6999], ["Si", 0.4985, 0.4719, 0.2759], ["Si", 0.0373, 0.8225, 0.2941], ["Si", 0.1277, 0.1063, 0.8285], ["O", 0.0361, 0.6899, 0.8208], ["O", 0.0773, 0.3099, 0.4547], ["O", 0.818, 0.2833, 0.5274], ["Hf", 0.607, 0.7606, 0.6918], ["O", 0.6774, 0.079, 0.8009], ["O", 0.8966, 0.0413, 0.2998], ["Hf", 0.3539, 0.6858, 0.7732], ["Hf", 0.6822, 0.6791, 0.8503], ["O", 0.9827, 0.2373, 0.5844], ["Si", 0.7917, 0.5318, 0.2669], ["O", 0.37, 0.4172, 0.2347], ["O", 0.8529, 0.7272, 0.7994], ["O", 0.7494, 0.8219, 0.9067], ["O", 0.2848, 0.5904, 0.4578], ["Si", 0.6582, 0.0259, 0.7432], ["O", 0.7668, 0.9764, 0.7203], ["O", 0.8713, 0.3851, 0.7623], ["Hf", 0.8943, 0.9106, 0.7554], ["O", 0.5467, 0.2593, 0.6171], ["O", 0.1843, 0.7942, 0.4201], ["O", 0.0283, 0.9625, 0.5817], ["O", 0.2905, 0.4146, 0.5205], ["O", 0.4897, 0.5133, 0.8625], ["O", 0.7679, 0.1358, 0.2364], ["Hf", 0.3403, 0.0097, 0.4485], ["O", 0.7902, 0.5619, 0.4617], ["Hf", 0.961, 0.8247, 0.6398], ["O", 0.0933, 0.0842, 0.4863], ["Hf", 0.6334, 0.3251, 0.4762], ["Si", 0.3489, 0.419, 0.8279], ["Si", 0.8893, 0.4455, 0.5486], ["O", 0.0082, 0.0265, 0.874], ["Si", 0.603, 0.8573, 0.5648], ["O", 0.4587, 0.9271, 0.4354], ["O", 0.9178, 0.8004, 0.5013], ["O", 0.8281, 0.2253, 0.3286], ["O", 0.3981, 0.3884, 0.7716], ["O", 0.109, 0.781, 0.6324], ["Si", 0.776, 0.0846, 0.2945], ["O", 0.7706, 0.8952, 0.819], ["O", 0.9598, 0.4597, 0.6029], ["Hf", 0.0042, 0.6906, 0.4631], ["O", 0.324, 0.7548, 0.6359], ["O", 0.8073, 0.0954, 0.8866], ["O", 0.4655, 0.3519, 0.3183], ["Si", 0.4384, 0.1523, 0.5755], ["Si", 0.0578, 0.9487, 0.522], ["O", 0.6713, 0.1565, 0.7099], ["Si", 0.9984, 0.1385, 0.4558], ["O", 0.5064, 0.1452, 0.5204], ["O", 0.2612, 0.0427, 0.388], ["Hf", 0.7167, 0.6311, 0.525], ["O", 0.7772, 0.5722, 0.8807], ["O", 0.1782, 0.4677, 0.641], ["O", 0.662, 0.4621, 0.7826], ["O", 0.4688, 0.2271, 0.4315], ["O", 0.1931, 0.6434, 0.7237], ["Si", 0.1712, 0.7012, 0.3691], ["O", 0.7755, 0.4231, 0.6773], ["O", 0.1734, 0.9049, 0.5031], ["Si", 0.2628, 0.6158, 0.6715], ["Hf", 0.8549, 0.3875, 0.3659], ["O", 0.0375, 0.1011, 0.7783], ["O", 0.1998, 0.0122, 0.8124], ["O", 0.3201, 0.8224, 0.8067], ["Hf", 0.657, 0.4617, 0.632], ["O", 0.8645, 0.0884, 0.4933], ["O", 0.5758, 0.7525, 0.4093], ["O", 0.3465, 0.9983, 0.6003], ["O", 0.6419, 0.5046, 0.2457], ["O", 0.3104, 0.9382, 0.7005], ["O", 0.5266, 0.5023, 0.5827], ["O", 0.7767, 0.4809, 0.3265], ["O", 0.8014, 0.7866, 0.6894], ["O", 0.9493, 0.062, 0.4012], ["O", 0.7654, 0.3085, 0.8604], ["O", 0.75, 0.3025, 0.4259], ["O", 0.2823, 0.5201, 0.8179], ["Hf", 0.4653, 0.769, 0.4659], ["O", 0.0091, 0.5643, 0.5127], ["Si", 0.2774, 0.8744, 0.6428], ["O", 0.5379, 0.4463, 0.4949], ["Si", 0.2452, 0.4278, 0.4613], ["O", 0.5227, 0.6178, 0.3013], ["Si", 0.6998, 0.1388, 0.8589], ["Hf", 0.5126, 0.761, 0.3413], ["O", 0.3234, 0.3838, 0.4197], ["O", 0.1188, 0.7483, 0.3195], ["O", 0.2374, 0.2635, 0.8494], ["O", 0.6434, 0.7702, 0.521], ["Si", 0.0156, 0.36, 0.6269], ["Si", 0.8098, 0.3155, 0.7072], ["H", 0.1467, 0.9219, 0.2202], ["H", 0.289, 0.3272, 0.242], ["H", 0.7954, 0.0944, 0.2097], ["H", 0.8076, 0.3488, 0.2315], ["H", 0.4686, 0.9912, 0.8639], ["H", 0.7428, 0.5208, 0.9125], ["H", 0.108, 0.7109, 0.8455], ["H", 0.9372, 0.7233, 0.8115]]}, "definitions": "The barrier for holes is the channel's valence edge less the insulator's, and that for electrons is the insulator's conduction edge less the channel's. By our own rule, the glass's valence edge passes over one filled level for every 20 anions, which in oxides usually puts it 0.2 to 0.7 eV under the highest, and with nitrogen can put it further. Its conduction edge passes over up to as many empty levels that are spread over fewer than ten atoms.", "run_times": ["r²SCAN and HSE06 on the channel in our DFT code, 2 runs (3 to 12 atoms): 22 to 28 s each on 16 vCPUs (AMD EPYC, Intel Xeon).", "melt, quench and vibrations of the glass with PET-MAD, 6 runs (105 atoms): 2,410 to 2,754 s each on 4 vCPUs (AMD EPYC).", "r²SCAN relaxation of the glass in our DFT code, 6 runs (105 atoms): 123 to 707 s each on 16 vCPUs (AMD EPYC, Intel Xeon).", "levels of the glass in our DFT code, once with HSE06 and twice with dielectric-dependent PBE0, 6 runs (105 atoms): 325 to 522 s each on 16 vCPUs (AMD EPYC).", "melt and quench of the film with PET-MAD, 16 runs (132 atoms): 745 to 2,670 s each on 4 vCPUs (AMD EPYC, Intel Xeon).", "relaxation of the sheet on the film with PET-MAD and D3, 16 runs (168 atoms): 366 to 956 s each on 4 vCPUs (AMD EPYC, Intel Xeon).", "r²SCAN+rVV10 relaxation of the stack in our DFT code, 16 runs (168 atoms): 78 to 329 s each on 16 vCPUs (AMD EPYC, Intel Xeon)."]}